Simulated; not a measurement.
{"formula": "Rb2AgF5", "space_group": "P4/mmm", "property": "lattice thermal conductivity", "of": {"temperature_K": 600}, "method": {"name": "the phonons' Boltzmann equation with three-phonon, four-phonon and isotope scattering but none by spins, and wave-like tunnelling between branches, on forces from r²SCAN", "program": "The DFT code, phono3py 4.13 and FourPhonon 1.3, with our own scripts for the force constants", "known_error": "In our tests near 300 K, some in PBEsol, crystals that were too anharmonic for this method or had imaginary modes came out at 0.3 to 4 times the measured value."}, "notes": ["The crystal is taken as perfectly ordered, and any mixing of its elements on one kind of site, as in a solid solution, would usually lower the conductivity, and greatly if their masses differ widely.", "The forces are those of the antiferromagnetic state that was calculated, at 0 K. Heat that the spins carry is left out, and so is their scattering of phonons. That scattering would lower the lattice's part, above all where the spins are disordered. In our test at 300 K, MnF₂, MnO and MnTe, and NiO and Fe₂O₃ with a U, came out at 0.7 to 1.4 times their measured conductivities, but Cr₂O₃ at 3.4 times.", "Wavevectors q are in the reciprocal axes of the conventional cell.", "The remaining notes are on the crystal's structure and ground state.", "r²SCAN can choose the wrong magnetic order, or give one to a crystal that really has none."], "caution": "Some of these results are doubtful; see the notes after them.", "structure": {"cell": {"a": 6.241, "c": 4.093}, "sites": [["Rb", "2e", 0, 0.5, 0.5], ["Ag", "1a", 0, 0, 0], ["F", "1b", 0, 0, 0.5], ["F", "4j", 0.2331, 0.2331, 0]], "relaxed_in": "r²SCAN", "starting_structure": "a calculated one from the Alexandria database"}, "values": {"conductivity_W_per_m_K": null}, "ground_state": {"method": "r²SCAN", "program": "dft", "energy_above_hull_meV_per_atom": 5, "magnetic_order": "antiferromagnetic"}, "notes_on_the_results": {"notes": ["The conductivity isn't settled, since in displacements as large as thermal motion's at 600 K the cubic forces are 34.7% of the harmonic ones, and we trust force constants of the lattice at rest only up to 30%. The fitted force constants give no imaginary phonon.", "Its phonons' widths are on average 46.1% of their frequencies, counting none as over 100%, where we trust this perturbation theory only up to 8%. Without four-phonon scattering, whose calculated rates are unsure once they are so high, the mean width would be 24.7%. The solution itself came to 0.41 W/(m K), as a mean over directions. That and the figures below may be far off, and count as no values. In our tests, crystals that were too anharmonic mostly came out at 0.4 to 0.9 times their measured conductivities, but CuI at 4 times. The force constants were fitted to the forces in 44 randomly displaced supercells, with Born charges found by perturbation theory with PBEsol+U, on the crystal as relaxed in that, with a U of 5 eV on Ag.", "By direction, the solution came to 0.33 W/(m K) in the plane of a and b, and 0.59 along c.", "The heat capacity is 2.03 MJ/(m³ K). In displacements as large as classical thermal motion's, the cubic forces are 35% of the harmonic ones. The strongest bonds set that figure, which says little of a loosely held atom. Over all the modes, most of which carry little heat, the phonons' widths are on average 46.1% of their frequencies, and would be 24.7% without four-phonon scattering. Four-phonon collisions make 41% of the scattering of those that carry the heat.", "Half of the heat is carried by phonons below 79 cm⁻¹, and nine tenths below 480, in a spectrum that reaches 574 and whose widest gap runs from 360 to 392. Half is carried by free paths of over 0.50 nm, in modes that hold 4.5% of the heat capacity. Half is carried by phonons that are faster than 2.1 km/s, and half by those that live longer than 0.23 ps. These medians follow whichever modes still carry the heat, so more scattering can raise them.", "By frequency, in steps of 100 cm⁻¹ from zero, the shares of the heat are 53, 7, 15, 4, 14 and 7%. By branch, counted from the lowest at each wavevector, the first 6 carry 10, 13, 19, 3, 2 and 3%, and the other 18 together 50%.", "These are the 8 modes with the largest shares of the heat on this mesh of 1,215 wavevectors, each with its number of equivalent wavevectors, its frequency, speed and lifetime, and their joint share: branch 3 at q = (1/9, 0, 1/15), ×8, 30 cm⁻¹, 4.4 km/s, 1.2 ps, 3.6%; branch 3 at q = (1/9, 0, 0), ×4, 18 cm⁻¹, 2.8 km/s, 4.5 ps, 3.2%; branch 3 at q = (0, 0, 1/15), ×2, 28 cm⁻¹, 4.8 km/s, 2.8 ps, 2.6%; branch 2 at q = (1/9, 0, 1/15), ×8, 18 cm⁻¹, 2.2 km/s, 2.3 ps, 1.7%; branch 3 at q = (1/9, 1/9, 1/15), ×8, 32 cm⁻¹, 4.0 km/s, 0.77 ps, 1.7%; branch 3 at q = (1/9, 1/9, 0), ×4, 22 cm⁻¹, 2.5 km/s, 2.9 ps, 1.3%; branch 2 at q = (1/9, 1/9, 1/15), ×8, 21 cm⁻¹, 1.9 km/s, 2.3 ps, 1.1%; branch 2 at q = (1/9, 0, 0), ×4, 9 cm⁻¹, 1.4 km/s, 5.9 ps, 1.1%. The modes nearest Γ also stand for the longer waves that the mesh misses, so their shares, and those of the lowest frequencies, depend on the mesh. The four-phonon rates are sampled at random, so the lifetime and share of a mode that is scattered mostly that way can be far off.", "It would be 63% higher without four-phonon scattering, the same with one isotope of each element, and 3% lower by relaxation times, which treat every collision as resisting the flow. Tunnelling between modes gives 55% of it, or 0.23 W/(m K), which is left out of the shares of the heat above. Our own correction for the longest sound waves, which phono3py's mesh samples poorly, gives 3% of the conductivity. In grains of 100 nm, whose walls scatter every phonon, it is 0.41 W/(m K), or 100% as much. That includes 0.23 W/(m K) of tunnelling, which was calculated again with the walls' scattering added to the modes' widths. Of the heat in those grains, tunnelling aside, half is carried below 83 cm⁻¹ and nine tenths below 480, and the lowest three branches carry 41%. With tunnelling, the conductivity within such a grain is 0.32 W/(m K) along a, 0.32 along b and 0.58 along c. Tunnelling isn't calculated again for the mean values without four-phonon scattering and with one isotope of each element, but is held at 0.23 W/(m K).", "By the fitted force constants, the lowest optical mode at Γ is 55 cm⁻¹, moving the atoms mostly along c, with 100% of its kinetic energy on Rb; and the lowest mode of the waves that double the cell, at M, is 20 cm⁻¹, moving the atoms mostly perpendicular to c, with 91% of its kinetic energy on Rb. Under 40 cm⁻¹ the fit can be off by tens of cm⁻¹, and can hide a weak instability. A mode can be low because its atoms are heavy, so these shares needn't show which atom is held most loosely.", "At 600 K its phonons are strongly damped. Heat then also shifts their frequencies, which is left out, and can change the value by a third or more.", "A separate calculation of its harmonic spectrum, by frozen waves, found no imaginary mode at its own wavevectors.", "The remaining notes are on the crystal's structure and ground state.", "Without a U, the gap in r²SCAN of a compound with moments on an open d shell can be several times too narrow."]}, "run_times": {"this_property": ["Drawing of randomly displaced supercells: 1 s on 4 vCPUs (AMD EPYC).", "r²SCAN single point, 52 runs (spin-polarised): from 13 s to 3.1 min (both of those: 64 atoms, 4 k-points) on 16 vCPUs, summing to 45 min.", "PBEsol+U single point, 3 runs (16 atoms, spin-polarised): from 8 s (3×3×3 k-mesh) to 23 s (6×6×6 k-mesh) on 4 vCPUs (Intel Xeon), summing to 45 s.", "PBEsol+U relaxation (16 atoms, 4×4×4 k-mesh, spin-polarised, 6 steps): 10 s on 16 vCPUs (Intel Xeon).", "PBEsol+U single point with band energies, 3 runs (16 atoms, 5×5×5 k-mesh, spin-polarised): from 12 s (bands at 44 k-points) to 42 s (bands at 62 k-points) on 16 vCPUs (Intel Xeon), summing to 66 s.", "PBEsol+U DFPT permittivity and Born charges with their ground state (16 atoms, 5×5×5 k-mesh, 8×8×8 k-mesh for the field's response in a reduced basis, spin-polarised): 3.7 min on 16 vCPUs (Intel Xeon).", "phono3py and FourPhonon, phonon Boltzmann transport with three-phonon scattering and randomly sampled four-phonon processes, after a fit of force constants to given forces (8 atoms, 1,215 three-phonon q-points): 2.1 min on 16 vCPUs (AMD EPYC).", "Together these used 14 vCPU-hours."]}}